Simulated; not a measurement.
{"formula": "NaAlF4", "space_group": "Cmcm", "property": "electric field gradients and quadrupole couplings", "method": {"name": "r²SCAN", "program": "dft", "known_error": "In our tests on 74 crystals, 83 quadrupole couplings of various elements lay typically 10% from the measured ones, and within 25% four times in five, though small ones can be far off."}, "notes": ["The gradients are for atoms at rest. Vzz is the tensor's principal value of largest size. A coupling is the size of eQVzz/h, for the isotope's tabulated quadrupole moment Q (Stone, IAEA, INDC(NDS)-0833, 2021). A site's number counts its element's sites in the structure's order.", "The remaining notes are on the crystal's structure and ground state.", "The gap of a halide in r²SCAN is typically 25 to 35% too narrow, by our tests."], "values": {"sites": {"Na": {"Vzz_1e21_V_per_m2": 0.95, "asymmetry": 0.7, "isotope": "23Na", "quadrupole_coupling_size_MHz": 2.38, "highest_NQR_line_MHz": 1.29}, "Al": {"Vzz_1e21_V_per_m2": 0.96, "asymmetry": 0.18, "Vzz_axis": "along a (towards a neighbouring F)", "isotope": "27Al", "quadrupole_coupling_size_MHz": 3.39, "highest_NQR_line_MHz": 1.01}, "F1": {"Vzz_1e21_V_per_m2": 12.4, "asymmetry": 0.03}, "F2": {"Vzz_1e21_V_per_m2": 11.8, "asymmetry": 0.03}, "F3": {"Vzz_1e21_V_per_m2": 6.0, "asymmetry": 0.26}}}, "structure": {"cell": {"a": 3.622, "b": 14.913, "c": 5.251}, "sites": [["Na", "4c", 0, 0.3046, 0.25], ["Al", "4c", 0, 0.0852, 0.25], ["F", "4a", 0, 0, 0], ["F", "4c", 0, 0.581, 0.25], ["F", "8f", 0, 0.1701, 0.487]], "relaxed_in": "r²SCAN", "starting_structure": "a measured one from the Crystallography Open Database"}, "ground_state": {"method": "r²SCAN", "program": "dft", "energy_above_hull_meV_per_atom": 2, "magnetic_order": "none"}, "notes_on_the_results": {"notes": ["By Löwdin's projections, Al's p orbital along the axis of Vzz holds 0.36 electrons, and the two across it 0.36 each on average. These counts move charge from anions to cations, so they compare only between sites with like neighbours, and to about 0.03 electron. In our tests an imbalance of under 0.2 electron followed the gradient poorly."]}, "run_times": {"this_property": ["r²SCAN single point with electric field gradients (12 atoms, 288 k-points): 16 s on 4 vCPUs (AMD EPYC).", "r²SCAN single point (12 atoms, 288 k-points): 22 s on 4 vCPUs (AMD EPYC).", "Together these used 2.5 vCPU-minutes."]}}